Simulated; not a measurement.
{"formula": "NaHf2(AsO4)3", "space_group": "R-3c", "property": "point defect", "of": {"defect": "interstitial H"}, "method": {"name": "HSE06 supercell at one k-point, with the atoms held where r²SCAN left them after a search in PBEsol, and corrected for its size", "program": "VASP 6.6.1, with our DFT code for the band gap and the permittivities, and pydefect 0.10.1 for the correction"}, "notes": ["Charges from +1 to −1 were calculated, in a supercell of 108 atoms whose images lie 9.3 Å apart. There, at one mean-value k-point, away from Γ, VASP relaxed eleven defect structures with PBEsol, and then, with r²SCAN, the best at each charge that the defect held. A relaxation stops, often at its first step in the second functional, once it is predicted to gain under 4 meV more in the first or 8 meV in the second, and that gain is counted. One that runs out of steps may have up to 50 meV left. The size correction (after Kumagai and Oba) uses a static permittivity of 8.4 to 9.5 by axis.", "VASP then ran HSE06 on four of the defect's structures and on the perfect cell, with the atoms held. Those are the states that were stable in r²SCAN or might become so, and the hybrid hasn't tested any other charge. The valence-band top is the perfect cell's highest level, moved by r²SCAN's step from its k-point to the true top, and the gap of 6.2 eV is HSE06's by our DFT code. These values leave out spin–orbit coupling, which hardly changes the ground state's gap.", "Only its likeliest places were calculated, so a lower one may have been missed. Only the nearest neighbours are listed, so longer bonds may be left out.", "The remaining notes are on the crystal's structure and ground state.", "The gap in r²SCAN is typically 20 to 30% too narrow, by our tests."], "caution": "Some of these results are doubtful; see the notes after them.", "values": {"host_band_gap_eV": 6.2, "stable_charges": [1, -1], "transition_levels": [{"charges": "+1/-1", "above_valence_band_eV": 3.75, "below_conduction_band_eV": 2.45}]}, "structure": {"cell": {"a": 9.168, "c": 22.932}, "sites": [["Na", "6b", 0, 0, 0], ["Hf", "12c", 0, 0, 0.1426], ["As", "18e", 0.2909, 0, 0.25], ["O", "36f", 0.0111, 0.1923, 0.1902], ["O", "36f", 0.0227, 0.1838, 0.9166]], "relaxed_in": "r²SCAN", "starting_structure": "a calculated one from the Materials Cloud three-dimensional crystals database, as copied in the data set Massive Atomic Diversity"}, "ground_state": {"method": "r²SCAN", "program": "our DFT code", "energy_above_hull_meV_per_atom": 0, "magnetic_order": "none"}, "notes_on_the_results": {"notes": ["As the Fermi level rises through the gap, the defect's charge goes from +1 to −1. (+1/−1) lies 3.75 eV above the valence-band top and 2.45 eV below the conduction-band bottom. It takes more than one electron at once (negative U), and there the charge 0 lies 0.56 eV higher.", "Counting from the valence-band top, the study from r²SCAN's energies, in the same gap, has (+1/−1) at 3.60 eV.", "At a charge of +1, it has 1 O at 1.00 Å. At a charge of −1, it has 1 O at 0.98 Å, and one O atom has moved 1.1 Å towards it.", "In r²SCAN the lowest state at a charge of −1 came from the proton's own structure, and lies 0.85 eV below the best from the other starting structures. From +1 to that state the H stays bonded to O, and one As–O bond lengthens from 1.80 to 2.61 Å.", "HSE06 often makes so wide a gap too narrow, by a few tenths of an eV or, in the widest, by over 2 eV, so levels may lie further from one edge or both than is given, and one just inside the true gap may be missed."], "on_the_method": {"known_error": "This sort of defect wasn't checked systematically, but donors' levels deeper than 0.1 eV were 0.3 eV from measured ones on average, and anion vacancies' 0.5 eV."}}, "run_times": {"this_property": ["Our DFT code, HSE06 single point (36 atoms, 2×2×2 k-mesh): 71 s on 16 vCPUs (AMD EPYC).", "Our DFT code, r²SCAN single point with band energies (36 atoms, 50 k-points, bands at 4 k-points): 10 s on 16 vCPUs (AMD EPYC).", "Our DFT code, r²SCAN DFPT Γ-point phonons, permittivity and Born charges with their ground state (36 atoms, 16 k-points, further k-points of its own for the field's response): 96 s on 16 vCPUs (AMD EPYC).", "pydefect, finite-size charge corrections, 15 runs: 2 to 3 s each on 4 vCPUs, summing to 43 s.", "Its runs, timed or not, include those on the perfect crystal, and the semilocal search for the defect's structures."]}}